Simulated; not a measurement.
{"formula": "Sr6PtSb2", "space_group": "P-62m", "property": "Mössbauer parameters", "of": {"nucleus": "121Sb"}, "method": {"name": "r²SCAN+rVV10", "program": "dft", "known_error": "In our tests its isomer shifts missed 16 measured ones by 0.5 mm/s on average, and its quadrupole couplings missed 83 measured ones of various elements, three of them Sb's, by 10% in the median."}, "notes": ["The parameters are for atoms at rest. Velocities are for the γ ray of 37.13 keV. The coupling is eQVzz, for the ground level's tabulated quadrupole moment Q of −543 mb (Stone, IAEA, INDC(NDS)-0833, 2021).", "The hyperfine field rests on the calculated magnetic order, leaves out its orbital and dipolar parts, and isn't given as a value. At Sb in Pd₂MnSb it was 15% too large (Phys. Rev. C 13, OSTI 7362589).", "The isomer shift is against InSb, from the density at the nucleus by a straight line that is fitted to the measured shifts of 16 sites. In our tests that line put InSb itself at +0.47 mm/s, and not at zero. How well it ranks similar crystals hasn't been tested.", "Spin–orbit coupling is left out, which can move the gradients at and beside Pt and Sb. In our tests it moved some heavy elements' by next to nothing, and Bi's in Bi₂Se₃ by over half.", "The gradients are those of the magnetic state, whose order, uneven filling of the orbitals or slight distortion can give a site a gradient or an asymmetry that the structure's symmetry forbids."], "caution": "The crystal's structure or ground state is in some doubt; see the notes after the results.", "structure": {"cell": {"a": 8.717, "c": 4.755}, "sites": [["Sr", "3f", 0.408, 0, 0], ["Sr", "3g", 0.7552, 0, 0.5], ["Pt", "1a", 0, 0, 0], ["Sb", "2d", "1/3", "2/3", 0.5]], "relaxed_in": "r²SCAN+rVV10", "starting_structure": "a calculated one from the Alexandria database"}, "values": {"sites": {"Sb": {"isomer_shift_mm_per_s": 1.33, "quadrupole_coupling_mm_per_s": 0.12, "Vzz_1e21_V_per_m2": -0.27, "asymmetry": 0, "Vzz_axis": "along c", "contact_hyperfine_field_T": null}}}, "ground_state": {"method": "r²SCAN+rVV10", "program": "dft", "energy_above_hull_meV_per_atom": 80, "magnetic_order": "ferromagnetic", "kind_of_order_is_decided_in_this_method": false}, "notes_on_the_results": {"notes": ["At Sb the calculation gives a contact hyperfine field of −1.0 T, counted as positive along the crystal's net spin moment.", "By Löwdin's projections, Sb's valence shell holds 1.46 s and 4.00 p electrons, of which the p orbital along the axis of Vzz holds 1.34 electrons, and the two across it 1.33 each on average. These counts move charge from anions to cations, so they compare only between sites with like neighbours, and to about 0.03 electron. In our tests an imbalance of under 0.2 electron followed the gradient poorly. In a few test crystals an s electron was worth about −19 mm/s of shift, and a p electron +1.", "The remaining notes are on the crystal's structure and ground state.", "The magnetic order is undecided, since a rougher run with opposed spins, which are slight within the atomic spheres, ended near or below parallel spins and wasn't followed up. DFT often gives a metal weak moments that the real one lacks, so this one's may not be real."]}, "run_times": {"this_property": ["r²SCAN+rVV10 single point with electric field gradients, 2 runs (9 atoms, spin-polarised): 61 s (896 k-points) and 78 s (1,700 k-points) on 16 vCPUs (AMD EPYC).", "r²SCAN+rVV10 single point (9 atoms, 396 k-points, spin-polarised): 42 s on 16 vCPUs (AMD EPYC).", "Together these used 48 vCPU-minutes."]}}